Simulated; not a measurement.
{"formula": "BaPdZn2Ga", "space_group": "Imm2", "property": "electric field gradients and quadrupole couplings", "method": {"name": "r²SCAN", "program": "our DFT code", "known_error": "In our tests on 74 crystals, 83 quadrupole couplings of various elements lay typically 10% from the measured ones, and within 25% four times in five, though small ones can be far off."}, "notes": ["The gradients are for atoms at rest. Vzz is the tensor's principal value of largest size. A coupling is the size of eQVzz/h, for the isotope's tabulated quadrupole moment Q (Stone, IAEA, INDC(NDS)-0833, 2021). A site's number counts its element's sites in the structure's order.", "The gradient at Pd is what is left of large parts that cancel. In our repeats of gradients over 0.3 × 10²¹ V/m² that passed our other checks, our DFT code's and VASP's sizes differed by over a quarter at 3 of 36 sites of Pd and 12 of 55 of Pt."], "caution": "Some of these results are doubtful; see the notes after them.", "values": {"sites": {"Ba": {"Vzz_1e21_V_per_m2": -5.44, "asymmetry": 0.01, "isotope": "137Ba", "quadrupole_coupling_size_MHz": 31.0, "highest_NQR_line_MHz": 15.5}, "Pd": {"Vzz_1e21_V_per_m2": 7.1, "asymmetry": 0.11, "isotope": "105Pd", "quadrupole_coupling_size_MHz": 113, "highest_NQR_line_MHz": 33.9}, "Zn1": {"Vzz_1e21_V_per_m2": 0.62, "asymmetry": 0.4, "isotope": "67Zn", "quadrupole_coupling_size_MHz": 1.83, "highest_NQR_line_MHz": 0.534}, "Zn2": {"Vzz_1e21_V_per_m2": -1.04, "asymmetry": 0.7, "isotope": "67Zn", "quadrupole_coupling_size_MHz": 3.05, "highest_NQR_line_MHz": 0.849}, "Ga": {"Vzz_1e21_V_per_m2": 3.16, "asymmetry": 0.54, "Vzz_axis": "along c", "isotope": "69Ga", "quadrupole_coupling_size_MHz": 13.1, "highest_NQR_line_MHz": 6.85}}}, "structure": {"cell": {"a": 4.535, "b": 4.524, "c": 10.584}, "sites": [["Ba", "2a", 0, 0, 0], ["Pd", "2b", 0, 0.5, 0.2472], ["Zn", "2a", 0, 0, 0.3642], ["Zn", "2b", 0, 0.5, 0.7489], ["Ga", "2a", 0, 0, 0.6369]], "relaxed_in": "r²SCAN", "starting_structure": "a calculated one from the Alexandria database"}, "ground_state": {"method": "r²SCAN", "program": "our DFT code", "energy_above_hull_meV_per_atom": 70, "magnetic_order": "none"}, "notes_on_the_results": {"notes": ["By Löwdin's projections, Ga's p orbital along the axis of Vzz holds 0.90 electrons, and the two across it 0.89 each on average. These counts move charge from anions to cations, so they compare only between sites with like neighbours, and to about 0.03 electron. In our tests an imbalance of under 0.2 electron followed the gradient poorly.", "At Ba, Pd, Zn1 and Zn2, a coarser mesh of k-points may change the gradient by up to a quarter, or by 0.04 × 10²¹ V/m² where it is small."]}, "run_times": {"this_property": ["Our DFT code, r²SCAN single point with electric field gradients (5 atoms, 3,888 k-points): 31 s on 16 vCPUs (AMD EPYC).", "Our DFT code, r²SCAN single point with electric field gradients (5 atoms, 1,728 k-points): 41 s on 4 vCPUs (AMD EPYC).", "Our DFT code, r²SCAN single point (5 atoms, 864 k-points): 22 s on 4 vCPUs (AMD EPYC).", "Together these used 12 vCPU-minutes."]}}